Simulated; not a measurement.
{"formula": "Ba3Cu2P4", "space_group": "C2/m", "property": "electric field gradients and quadrupole couplings", "method": {"name": "r²SCAN", "program": "dft", "known_error": "In our tests on 74 crystals, 83 quadrupole couplings of various elements lay typically 10% from the measured ones, and within 25% four times in five, though small ones can be far off."}, "notes": ["The gradients are for atoms at rest. Vzz is the tensor's principal value of largest size. A coupling is the size of eQVzz/h, for the isotope's tabulated quadrupole moment Q (Stone, IAEA, INDC(NDS)-0833, 2021). A site's number counts its element's sites in the structure's order."], "values": {"sites": {"Ba1": {"Vzz_1e21_V_per_m2": -10.2, "asymmetry": 0.13, "isotope": "137Ba", "quadrupole_coupling_size_MHz": 58.3, "highest_NQR_line_MHz": 29.2}, "Ba2": {"Vzz_1e21_V_per_m2": -8.58, "asymmetry": 0.08, "isotope": "137Ba", "quadrupole_coupling_size_MHz": 49.0, "highest_NQR_line_MHz": 24.5}, "Cu": {"Vzz_1e21_V_per_m2": 6.91, "asymmetry": 0.07, "Vzz_axis": "at 89° to its shortest bond (to P)", "isotope": "63Cu", "quadrupole_coupling_size_MHz": 36.8, "highest_NQR_line_MHz": 18.4}, "P1": {"Vzz_1e21_V_per_m2": 9.27, "asymmetry": 0.5}, "P2": {"Vzz_1e21_V_per_m2": 10.6, "asymmetry": 0.59}}}, "structure": {"cell": {"a": 11.794, "b": 4.197, "c": 8.391, "beta": 90.69}, "sites": [["Ba", "2a", 0, 0, 0], ["Ba", "4i", 0.338, 0, 0.3294], ["Cu", "4i", 0.388, 0, 0.7203], ["P", "4i", 0.0603, 0, 0.3869], ["P", "4i", 0.279, 0, 0.947]], "relaxed_in": "r²SCAN", "starting_structure": "a calculated one from the Alexandria database"}, "ground_state": {"method": "r²SCAN", "program": "dft", "energy_above_hull_meV_per_atom": 81, "magnetic_order": "none"}, "notes_on_the_results": {"notes": ["By Löwdin's projections, Cu's d orbitals hold 9.73 electrons, and dxy + dx²−y² − (dxz + dyz)/2 − dz² is −0.05, with z along the axis of Vzz. These counts move charge from anions to cations, so they compare only between sites with like neighbours, and to about 0.03 electron. A positive imbalance makes Vzz more positive, but uneven p orbitals, which aren't counted, often outweigh it.", "At Ba1, Ba2, P1 and P2, a coarser mesh of k-points may change the gradient by up to a quarter, or by 0.04 × 10²¹ V/m² where it is small."]}, "run_times": {"this_property": ["r²SCAN single point with electric field gradients, 2 runs (9 atoms): 17 s (960 k-points) and 22 s (1,920 k-points) on 16 vCPUs (AMD EPYC).", "r²SCAN single point (9 atoms, 432 k-points): 12 s on 16 vCPUs (AMD EPYC).", "Together these used 14 vCPU-minutes."]}}